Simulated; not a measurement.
{"formula": "Ni3Sn", "space_group": "Pm-3m", "property": "surface energy and work function", "of": {"face": "(1 1 0)", "terminations": ["NiSn, with 2 Ni at 1.30 Å beneath it as cut", "2 Ni, with NiSn at 1.30 Å beneath it as cut"]}, "method": {"name": "r²SCAN on a slab", "program": "dft", "known_error": "In our r²SCAN tests, work functions were 0.2 eV too low on average and up to 0.7 (37 faces of 16 crystals), and five elements' mean surface energies within 21% of measurement; compounds' are untested."}, "notes": ["The slab has no spin, so any moment that Ni would take up at the face is left out.", "The surface stress is rough: in our test on one face of a metal, it went from 0.8 to 1.9 N/m with the mesh and the thickness.", "The cut breaks 31.2 Ni–Ni (2.61 Å) and 31.2 Ni–Sn (2.61 Å) bonds per nm², for the two new faces together.", "The slab's two sides differ, so its energy and stress are their means, and any pair of numbers is in the order of the terminations.", "The slab is bare and stoichiometric. A learned potential (PET-OMat) chose its cut and starting positions, from which r²SCAN relaxed it, with its middle held. A reconstruction may have been missed, and no other thickness was tried.", "The values leave out spin–orbit coupling."], "structure": {"cell": {"a": 3.688}, "sites": [["Ni", "3c", 0, 0.5, 0.5], ["Sn", "1a", 0, 0, 0]], "relaxed_in": "r²SCAN", "starting_structure": "a measured one from the Crystallography Open Database", "slab": {"atoms": 24, "thickness_A": 15.6, "surface_cell": {"a": 3.69, "b": 5.22, "gamma": 90.0}}}, "values": {"mean_surface_energy_J_per_m2": 1.96, "work_function_eV": [4.41, 4.21], "mean_tensile_surface_stress_averaged_over_directions_N_per_m": 1.1, "outer_atoms_move_out_from_slab_middle_A": [{"Sn": 0.06, "Ni": -0.13}, {"Ni": -0.24}]}, "ground_state": {"method": "r²SCAN", "program": "dft", "energy_above_hull_meV_per_atom": 6, "magnetic_order": "none"}, "notes_on_the_results": {"notes": ["Another cut of this face gives 1.86 J/m².", "Another cut of this face gives 1.95 J/m²."]}, "run_times": {"this_property": ["The learned potential PET-OMat, first guess at the structure, which DFT may not use (4 atoms): 8 s on 4 vCPUs (AMD EPYC).", "The learned potential PET-OMat, screening and relaxations of candidate slabs, 3 runs (at most 112 atoms): from 28 s (1 face) to 95 s (8 faces) on 16 vCPUs (AMD EPYC), summing to 2.6 min.", "r²SCAN relaxation in a fixed cell, 5 runs (cell with vacuum): from 56 s (16 atoms, 100 k-points, 3 steps) to 3.3 min (48 atoms, 35 k-points, 4 steps) on 16 vCPUs (AMD EPYC), summing to 9.8 min.", "r²SCAN single point, 4 runs (cell with vacuum): from 41 s (28 atoms, 121 k-points) to 6.4 min (48 atoms, 88 k-points) on 16 vCPUs (AMD EPYC), summing to 11 min.", "r²SCAN single point, 5 runs: from 10 s (4 atoms, 4,050 k-points) to 83 s (8 atoms, 2,200 k-points) on 4 vCPUs (AMD EPYC), summing to 3.5 min.", "Together these used 6.6 vCPU-hours.", "These runs were for 5 cuts of its faces together."]}}